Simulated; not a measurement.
{"series": "Loss of Cl from GaClₙ(OiPr)₃₋ₙ as a radical, in the gas", "what_changes": "the number of Cl ligands, n", "about": "These values are gathered from the members' own records, and the series may have further members that aren't given here. A pair of members is compared in the methods that have both. The methods disagree on it if two put it in opposite orders, each by more than any stated margin, and it's otherwise too close to tell if one is within that margin. Signs are counted likewise. A percentage is null where the mean size is within the margin. Agreement between methods doesn't show that they're right.", "quantities": [{"quantity": "the reaction's enthalpy at 298 K, in kJ/mol", "methods_and_checks": ["Single points, in Gaussian bases, on PBE0-D3(BJ) structures, with shared vibrational and spin–orbit terms. CCSD(T) is in a triple-zeta basis, with MP2's correction to quadruple zeta. A member may never have been made. The check that follows covers only the members that are marked as within it. On 36 measured main-group bond enthalpies (nearly all to H, halogens or alkyls, and none of them to Ga or In), ωB97M-V is off by a mean of 10 kJ/mol (3.1%), and passes the marks that were set beforehand."], "members": [{"member": "GaCl(OiPr)2", "ωB97M-V": 423.4, "PBE0-D3(BJ)": 414.7, "r²SCAN-D4": 412.8, "ωB97M(2)": 426.2, "CCSD(T)": 426.3}, {"member": "GaCl2(OiPr)", "ωB97M-V": 409.5, "PBE0-D3(BJ)": 402.6, "r²SCAN-D4": 402.3, "ωB97M(2)": 413.0, "CCSD(T)": 412.9}], "agreement": {"margin": 4.0, "all methods": {"on_each_member's_sign": {"agree": 2, "disagree": 0}, "on_each_pair's_order": {"agree": 1, "disagree": 0}}, "PBE0-D3(BJ) against ωB97M-V": {"on_each_member's_sign": {"agree": 2, "disagree": 0}, "on_each_pair's_order": {"agree": 1, "disagree": 0}, "mean_difference": -7.8, "mean_absolute_difference_as_percent_of_the_mean_size": 1.9, "mean_absolute_difference_in_changes_between_members_as_percent_of_their_mean_size": 12.9}, "r²SCAN-D4 against ωB97M-V": {"on_each_member's_sign": {"agree": 2, "disagree": 0}, "on_each_pair's_order": {"agree": 1, "disagree": 0}, "mean_difference": -8.9, "mean_absolute_difference_as_percent_of_the_mean_size": 2.1, "mean_absolute_difference_in_changes_between_members_as_percent_of_their_mean_size": 24.5}, "ωB97M(2) against ωB97M-V": {"on_each_member's_sign": {"agree": 2, "disagree": 0}, "on_each_pair's_order": {"agree": 1, "disagree": 0}, "mean_difference": 3.15, "mean_absolute_difference_as_percent_of_the_mean_size": 0.8, "mean_absolute_difference_in_changes_between_members_as_percent_of_their_mean_size": 5.0}, "CCSD(T) against ωB97M-V": {"on_each_member's_sign": {"agree": 2, "disagree": 0}, "on_each_pair's_order": {"agree": 1, "disagree": 0}, "mean_difference": 3.15, "mean_absolute_difference_as_percent_of_the_mean_size": 0.8, "mean_absolute_difference_in_changes_between_members_as_percent_of_their_mean_size": 3.6}}}, {"quantity": "the length of the bond that breaks, in Å", "methods_and_checks": ["Relaxed in PBE0-D3(BJ), in the DFT code. On 33 measured gas-phase bond lengths, PBE0-D3(BJ) is off by a mean of 0.009 Å (0.5%), and passes the marks that were set beforehand."], "members": [{"member": "GaCl(OiPr)2", "PBE0-D3(BJ)": 2.12}, {"member": "GaCl2(OiPr)", "PBE0-D3(BJ)": 2.118}]}]}